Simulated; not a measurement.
{"formula": "Tl2Sc2SnSe6", "space_group": "C2/m", "property": "refractive index and optical absorption", "method": {"name": "r²SCAN+rVV10 by independent particles, moved to HSE06's gap, without excitons, local fields, phonons or spin–orbit coupling", "program": "dft", "known_error": "In our tests on 54 crystals with direct gaps over 1.2 eV, it missed the refractive index measured below the gap by 3% on average, while Abbe numbers were about a quarter too high, and absorption near the edge was often only half the measured."}, "notes": ["If p, d or f levels of Tl form a band edge, spin–orbit coupling mixes them, which can brighten a weak or forbidden transition, though not one that parity forbids, and can shrink the spread between polarisations.", "Coordinates of k are in the reciprocal axes of the conventional cell."], "caution": "Some of these results are doubtful; see the notes after them.", "structure": {"cell": {"a": 6.732, "b": 11.724, "c": 8.087, "beta": 106.59}, "sites": [["Tl", "4g", 0, 0.168, 0], ["Sc", "4h", 0, 0.3302, 0.5], ["Sn", "2c", 0, 0, 0.5], ["Se", "4i", 0.265, 0, 0.3048], ["Se", "8j", 0.2365, 0.1645, 0.6978]], "relaxed_in": "r²SCAN+rVV10", "starting_structure": "a calculated one from the Alexandria database"}, "values": {"refractive_index_at_long_wavelengths": 2.97, "electronic_permittivity": 8.82, "refractive_index_at_589_nm": 3.1, "refractive_index_at_589_nm_by_polarisation": {"along b": 2.81, "at 30° from a": 3.21, "at 46° from c": 3.28}, "birefringence_at_long_wavelengths": 0.089, "birefringence_at_589_nm": 0.473, "abbe_number": null, "onset_of_direct_absorption_at_1_per_μm_eV": 1.37, "onset_above_band_gap_eV": 0.76, "onset_of_direct_absorption_at_10_per_μm_eV": 1.99, "direct_absorption_at_589_nm_per_μm": 11, "efficiency_of_an_ideal_solar_cell_0.5_μm_thick_by_direct_absorption_percent": 11.8}, "ground_state": {"method": "r²SCAN+rVV10", "program": "dft", "energy_above_hull_meV_per_atom": 33, "magnetic_order": "none"}, "notes_on_the_results": {"notes": ["Every transition is moved up by 0.34 eV, which makes the least direct gap 0.99 eV, as in HSE06. The band gap in HSE06 is 0.61 eV, and without phonons nothing is absorbed between the two.", "The transition across r²SCAN+rVV10's least direct gap, at the zone-boundary point k = (0, 0, 0.5), is weak: its Kane energy 2|p|²/m is 0.47 eV, as a mean over polarisations. The first transition at that point whose mean Kane energy is 1 eV or more lies 0.61 eV higher.", "Direct absorption that is under 1 per μm, but can still matter in a thick piece, begins at the least direct gap of 0.99 eV.", "Some polarisation reaches 1 per μm at 1.03 eV, and at 1.58 eV all of them do, a spread of 0.56 eV. The first polarisation lies at 43° from c and the last at 33° from a, 83° apart. In between, the strongest absorption falls back to 1.6 per μm, at 1.36 eV.", "Up to 8 eV, the mean ε₂, smoothed by 0.1 eV, has peaks of 3.1 at 2.0 eV and 14 at 4.8 eV.", "Light of 589 nm lies above the direct gap, so the index there is the real part of a complex one, which we haven't tested and which can change fast with the wavelength. The mean index rises by 0.1617 from 656 to 486 nm, for an Abbe number of 13.0, which doesn't count, since the crystal absorbs at or near those wavelengths.", "Sunlight (AM1.5G) offers 61.8 mA/cm² above the band gap of 0.61 eV, of which a film 500 nm thick on a mirror, with no reflection at its front, absorbs 39.1 by direct transitions. With only the radiative loss of a perfect absorber with that gap, a film's efficiency would be 11.8%. With so indirect a gap a real film also absorbs with a phonon's help, as silicon does, and could be far more efficient.", "Spin–orbit coupling, which is left out, narrows the least direct gap by 0.06 eV, and may move the onsets by as much.", "The onsets share the error of HSE06's gap. In our tests on 27 semiconductors to which it gave under 1 eV, HSE06 missed the measured gap by 0.2 eV on average.", "The remaining notes are on the crystal's structure and ground state.", "In r²SCAN+rVV10, a gap as narrow as this crystal's is often half the real one, or less."]}, "run_times": {"this_property": ["HSE06 single point with band energies, 2 runs (11 atoms, 48 k-points, bands at 5 k-points): 29 to 39 s each on 16 vCPUs (Intel Xeon).", "r²SCAN+rVV10 single point with independent-particle optics (11 atoms, 108 k-points, 144 bands, k·p interpolation between the k-points): 2.4 min on 4 vCPUs (Intel Xeon).", "r²SCAN+rVV10 single point with independent-particle optics (11 atoms, 108 k-points, 1 k-point for the optics, 28 empty bands): 61 s on 4 vCPUs (Intel Xeon).", "Together these used 32 vCPU-minutes."]}}